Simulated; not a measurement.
{"formula": "Sn2PSe", "space_group": "R-3m", "property": "electric field gradients and quadrupole couplings", "method": {"name": "r²SCAN", "program": "dft", "known_error": "In our tests on 74 crystals, 83 quadrupole couplings of various elements lay typically 10% from the measured ones, and within 25% four times in five, though small ones can be far off."}, "notes": ["The gradients are for atoms at rest. Vzz is the tensor's principal value of largest size.", "Spin–orbit coupling is left out, which can move the gradients at and beside Sn. In our tests it moved some heavy elements' by next to nothing, and Bi's in Bi₂Se₃ by over half."], "caution": "Some of these results are doubtful; see the notes after them.", "structure": {"cell": {"a": 4.049, "c": 20.236}, "sites": [["Sn", "6c", 0, 0, 0.2573], ["P", "3a", 0, 0, 0], ["Se", "3b", 0, 0, 0.5]], "relaxed_in": "r²SCAN", "starting_structure": "a calculated one from the Alexandria database"}, "values": {"sites": {"Sn": {"Vzz_1e21_V_per_m2": 1.71, "asymmetry": 0.0}, "P": {"Vzz_1e21_V_per_m2": -0.16, "asymmetry": 0.0, "Vzz_axis": "along c"}, "Se": {"Vzz_1e21_V_per_m2": 4.24, "asymmetry": 0.0}}}, "ground_state": {"method": "r²SCAN", "program": "dft", "energy_above_hull_meV_per_atom": 87, "magnetic_order": "none"}, "notes_on_the_results": {"notes": ["At P, a coarser mesh of k-points changes the gradient by 23%.", "By Löwdin's projections, P's p orbital along the axis of Vzz holds 1.26 electrons, and the two across it 1.25 each on average. These counts move charge from anions to cations, so they compare only between sites with like neighbours, and to about 0.03 electron. In our tests an imbalance of under 0.2 electron followed the gradient poorly.", "At Sn and Se, a coarser mesh of k-points may change the gradient by up to a quarter, or by 0.04 × 10²¹ V/m² where it is small."]}, "run_times": {"this_property": ["r²SCAN single point with electric field gradients (4 atoms, 10,976 k-points): 16 s on 16 vCPUs (AMD EPYC).", "r²SCAN single point with electric field gradients (4 atoms, 4,000 k-points): 24 s on 4 vCPUs (AMD EPYC).", "r²SCAN single point (4 atoms, 2,704 k-points): 27 s on 4 vCPUs (AMD EPYC).", "Together these used 7.7 vCPU-minutes."]}}